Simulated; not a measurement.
{"formula": "GaAl7N8", "space_group": "Cm", "property": "a dopant's or impurity's charge states, levels and formation energy", "of": {"defect": "K on Al's site", "site": ["Al", "2a", 0.5827, 0, 0.666]}, "series": ["Guests on Al's site in GaAl7N8 (Cm)", "K on Al's site in different crystals"], "results": {"r²SCAN": {"method": {"name": "r²SCAN supercell at one k-point, searched from several starting structures in PBEsol, corrected for its size, and set against HSE06's band edges, with the energies of the states that are stable or nearly so from a larger supercell of 128 atoms", "program": "VASP 6.6.1 for the supercells and the alignment of the band edges, and our DFT code for the host's permittivities, gap in HSE06 and competing phases, with our own scripts for the search, the relaxations and the size correction", "known_error": "As it's run here, against 16 measured levels of s and p elements on a site (12 in Si or Ge), this method was 0.09 eV off on average, or 7% of the gap (34% at worst), where guessing mid-gap is 31% off. That passed our mark. It gave no value for 2 more. The tests of the method as it's run here weren't blind: the calculation, and our rules for which values count, were refined after results on those cases had been seen, though nothing was fitted to them. Localised holes have come out as much as 0.8 eV too deep, which for Zn in Ga₂O₃ was 108% of the measured depth. Formation energies were checked only for 8 interstitial 3d metals in Si, and were 0.43 eV (16%) from measured ones on average, and mostly too low.", "formation_energies": "They are VASP's, all lowered by 0.04 eV, which is our DFT code's difference from it on single points at a charge of −2, each with its own elements. That is because VASP's PAW files here are lighter."}, "values": {"host_band_gap_in_HSE06_eV": 5.23, "stable_charges": [0, -1, -2], "further_charges_may_be_stable": true, "transition_levels": [{"charges": "0/-1", "above_valence_band_eV": null, "below_conduction_band_eV": null}, {"charges": "-1/-2", "rests_on": "the carrier's orbital in the distorted cell without it, which avoids self-interaction", "above_valence_band_eV": 2.61, "below_conduction_band_eV": 2.62, "kind": "hole localised at the defect"}], "formation_energy_with_fermi_level_at_valence_band_top_eV": {"0": null, "-1": 8.87, "-2": 11.48}, "formation_energy_with_fermi_level_in_mid_gap_eV": 6.25, "growth_for_these_energies": {"favours_the_defect": "most", "chemical_potentials_from_elements_at_0_K_eV": {"K": -0.18, "Al": -2.23}, "in_equilibrium_with": ["N₂ gas at 1000 K and 1 bar", "solid K₂Ga₃ from the Materials Project", "solid GaN from the Materials Project", "solid AlN from the Materials Project"]}, "unpaired_electrons": {"-1": 1, "-2": 0}, "capture_of_a_carrier": {"charge_before": -1, "captures": "electron", "zero_phonon_line_eV": 2.62, "relaxation_energy_eV": 0.73, "mean_phonon_energy_meV": 71, "huang_rhys_factor": 10.3, "classical_barrier_to_nonradiative_capture_eV": 1.21, "emission_peak_if_radiative_eV": 1.89, "emission_width_at_300_K_eV": 0.57}}, "bader_charges": {"method": "Bader's partition of r²SCAN's density in our DFT code, on VASP's structures and spins, in units of e. They are usually much smaller than formal charges.", "by_the_cell's_charge": {"−2": {"guest": 0.68, "atom_that_it_replaces": 2.5, "nearest_neighbours": [{"element": "N", "count": 4, "mean_charge": -2.37, "in_the_perfect_crystal": -2.45}]}}}, "second_code": {"method": "Our DFT code repeated the stable states in r²SCAN as single points on VASP's structures and spins, with its own PAW files and its own energies of the elements. It then searched each for a lower electronic state, with the spin free and the atoms held. The structures, the band edges, any change in a larger supercell and any hydrogen-like estimate are taken from the first calculation, so those aren't checked. For a localised carrier only the closed shell at its structure was repeated, since its energy is taken from that.", "levels_above_valence_band": {"(−1/−2)": {"VASP_eV": 2.61, "dft_eV": 2.58, "difference_as_percent_of_the_gap": -0.5}}, "formation_energy_from_the_elements_in_mid_gap": {"VASP_eV": 8.34, "dft_eV": 8.29, "difference_as_percent": -0.5}, "search_by_charge": {"−2": "It found no state more than 0.05 eV lower."}}}, "HSE06": {"method": {"name": "HSE06 supercell at one k-point, with the atoms relaxed from where r²SCAN left them after a search in PBEsol, and from its own state with a further hole, and corrected for its size, with r²SCAN's changes of energy in a larger supercell of 128 atoms", "program": "Our DFT code, after the semilocal runs in VASP 6.6.1, with our own scripts for the search, the relaxations and the size correction", "known_error": "As it's run here, against 18 measured levels of s and p elements on a site (13 in Si or Ge), this method was 0.08 eV off on average, or 9% of the gap (36% at worst), and mostly too high, where guessing mid-gap is 32% off. That passed our mark. The tests of the method as it's run here weren't blind: the calculation, and our rules for which values count, were refined after results on those cases had been seen, though nothing was fitted to them. It usually binds a localised hole less deeply than the study in r²SCAN does."}, "values": {"host_band_gap_eV": 5.23, "stable_charges": [2, 1, 0, -1, -2], "further_charges_may_be_stable": true, "transition_levels": [{"charges": "+2/+1", "above_valence_band_eV": 0.49, "below_conduction_band_eV": 4.74}, {"charges": "+1/0", "above_valence_band_eV": 0.97, "below_conduction_band_eV": 4.26}, {"charges": "0/-1", "above_valence_band_eV": 1.57, "below_conduction_band_eV": 3.66}, {"charges": "-1/-2", "above_valence_band_eV": 2.18, "below_conduction_band_eV": 3.05}]}}, "DD-RSH-CAM": {"method": {"name": "DD-RSH-CAM supercell at one k-point, with the atoms relaxed from where r²SCAN left them after a search in PBEsol, and from its own state with a further hole, and corrected for its size, with r²SCAN's changes of energy in a larger supercell of 128 atoms", "program": "Our DFT code, after the semilocal runs in VASP 6.6.1, with our own scripts for the search, the relaxations and the size correction", "known_error": "As it's run here, against 16 measured levels of s and p elements on a site (13 in Si or Ge), this method was 0.10 eV off on average, or 10% of the gap (42% at worst), and mostly too high, where guessing mid-gap is 31% off. That passed our mark. It gave no value for 2 more. The tests of the method as it's run here weren't blind: the calculation, and our rules for which values count, were refined after results on those cases had been seen, though nothing was fitted to them. Localised holes have come out over 1 eV too deep, which for Li in MgO is over 150% of the measured depth."}, "values": {"host_band_gap_eV": 5.99, "stable_charges": [2, 1, 0, -1, -2], "further_charges_may_be_stable": true, "transition_levels": [{"charges": "+2/+1", "above_valence_band_eV": 1.09, "below_conduction_band_eV": 4.89}, {"charges": "+1/0", "above_valence_band_eV": 1.66, "below_conduction_band_eV": 4.33}, {"charges": "0/-1", "above_valence_band_eV": 2.25, "below_conduction_band_eV": 3.73}, {"charges": "-1/-2", "above_valence_band_eV": 2.87, "below_conduction_band_eV": 3.12}], "capture_of_a_carrier": {"charge_before": -1, "captures": "electron", "zero_phonon_line_eV": 3.12, "relaxation_energy_eV": 0.87, "mean_phonon_energy_meV": 71, "huang_rhys_factor": 12.3, "classical_barrier_to_nonradiative_capture_eV": 1.46, "emission_peak_if_radiative_eV": 2.25, "emission_width_at_300_K_eV": 0.62}}}}, "formation_energy_from_the_elements_in_mid_gap": {"about": "The guest comes from its element at 0 K, and any atom that it replaces returns to its own, so no compound limits their chemical potentials. The Fermi level is in the middle of HSE06's gap, and each method has its own lowest charge there. The elements have r²SCAN's structures and magnetic orders in each method, but for weak moments and moves worth under 0.05 eV, and any change that r²SCAN found in a larger supercell is added in each, unless the notes on HSE06 say otherwise. Unless it's noted otherwise, the r²SCAN and rev-vdW-DF2 values are VASP's, shifted by our DFT code's difference from it on single points in r²SCAN. The HSE06 value comes from the same code and supercells as its levels, with no dispersion forces. The rev-vdW-DF2 value comes from single points in VASP on r²SCAN's structures and spins, at each charge within 0.5 eV of the lowest in r²SCAN. HSE06's and rev-vdW-DF2's formation energies haven't been checked against measurements.", "r²SCAN": {"program": "VASP, shifted towards our DFT code", "charge": -2, "energy_eV": 8.29}, "HSE06": {"program": "our DFT code", "charge": -2, "energy_eV": 8.32, "by_charge_with_fermi_level_at_valence_band_top_eV": {"+2": 8.34, "+1": 8.83, "0": 9.8, "−1": 11.37, "−2": 13.55}}, "rev-vdW-DF2": {"program": "VASP, shifted towards our DFT code", "charge": -2, "energy_eV": 7.98}, "agreement": {"on_the_sign": "they agree", "spread_eV": 0.34, "spread_as_percent_of_the_mean_size": 4}}, "explaining_quantities": {"about": "These are for the first supercell, and the charges that came out stable, except those whose energy is only an estimate. Each functional relaxes from the last one's structure, and stops once it's predicted to gain under 8 meV more (16 in r²SCAN, after its first step), so distances may be a few hundredths of an Å off its own minimum, or still the last one's. One k-point can split bonds that should be equal, by as much as 6% for a soft centre in a narrow gap, and so a splitting of that size doesn't show a real distortion. A guest's move off its site may be false too. Orbitals are Kohn–Sham ones at the supercell's one k-point, which misses the band edges, and count from that functional's own valence-band top with no correction for the cell's charge, so they aren't transition levels. The nearest atoms needn't all be bonded.", "host_band_edges_on_r²SCAN's_structure_with_the_mean_potentials_aligned": {"r²SCAN": {"valence_band_top_eV": 0.0, "conduction_band_bottom_eV": 4.48}, "HSE06": {"valence_band_top_eV": -0.63, "conduction_band_bottom_eV": 4.59}}, "host_static_permittivity_in_r²SCAN_principal_values": [8.0, 8.0, 9.3], "r²SCAN": {"moments_and_shares": "within VASP's atomic spheres", "nearest_atoms_of_the_replaced_atom_Å": {"N": [1.89, 1.89, 1.89, 1.91]}, "by_charge": {"-1": {"nearest_atoms_Å": {"N": [2.28, 2.36, 2.37, 2.43]}, "guest_off_its_site_Å": 0.2, "largest_move_of_a_host_atom_Å": 0.59, "percent_of_the_trapped_carrier_on_the_guest": 15}, "-2": {"nearest_atoms_Å": {"N": [2.37, 2.37, 2.37, 2.42]}, "guest_off_its_site_Å": 0.13, "largest_move_of_a_host_atom_Å": 0.64, "the_cell's_moment_μB": 0, "highest_filled_orbital": {"eV": 0.92, "percent_on_the_guest": 10}, "lowest_empty_orbital": {"eV": 5.45, "percent_on_the_guest": 1}}}}, "HSE06": {"moments_and_shares": "Hirshfeld's and Voronoi's, in our DFT code", "nearest_atoms_of_the_replaced_atom_Å": {"N": [1.89, 1.89, 1.89, 1.91]}, "by_charge": {"+2": {"nearest_atoms_Å": {"N": [2.34, 2.35, 2.35, 2.37]}, "guest_off_its_site_Å": 0.02, "largest_move_of_a_host_atom_Å": 0.48, "the_cell's_moment_μB": 4, "moment_on_the_guest_μB": 0.23, "highest_filled_orbital": {"eV": -0.26, "percent_on_the_guest": 0}, "lowest_empty_orbital": {"eV": 1.7, "percent_on_the_guest": 6}}, "+1": {"nearest_atoms_Å": {"N": [2.34, 2.34, 2.34, 2.43]}, "guest_off_its_site_Å": 0.08, "largest_move_of_a_host_atom_Å": 0.48, "the_cell's_moment_μB": 3, "moment_on_the_guest_μB": 0.18, "highest_filled_orbital": {"eV": 0.43, "percent_on_the_guest": 4}, "lowest_empty_orbital": {"eV": 1.85, "percent_on_the_guest": 7}}, "0": {"nearest_atoms_Å": {"N": [2.32, 2.33, 2.37, 2.44]}, "guest_off_its_site_Å": 0.17, "largest_move_of_a_host_atom_Å": 0.56, "the_cell's_moment_μB": 2, "moment_on_the_guest_μB": 0.12, "highest_filled_orbital": {"eV": 0.58, "percent_on_the_guest": 5}, "lowest_empty_orbital": {"eV": 2.08, "percent_on_the_guest": 6}}, "-1": {"nearest_atoms_Å": {"N": [2.3, 2.37, 2.37, 2.43]}, "guest_off_its_site_Å": 0.2, "largest_move_of_a_host_atom_Å": 0.59, "the_cell's_moment_μB": 1, "moment_on_the_guest_μB": 0.06, "highest_filled_orbital": {"eV": 0.76, "percent_on_the_guest": 5}, "lowest_empty_orbital": {"eV": 2.42, "percent_on_the_guest": 7}}, "-2": {"nearest_atoms_Å": {"N": [2.36, 2.36, 2.36, 2.42]}, "guest_off_its_site_Å": 0.13, "largest_move_of_a_host_atom_Å": 0.64, "the_cell's_moment_μB": 0, "highest_filled_orbital": {"eV": 0.81, "percent_on_the_guest": 5}, "lowest_empty_orbital": {"eV": 6.22, "percent_on_the_guest": 1}}}}, "DD-RSH-CAM": {"moments_and_shares": "Hirshfeld's and Voronoi's, in our DFT code", "nearest_atoms_of_the_replaced_atom_Å": {"N": [1.89, 1.89, 1.89, 1.91]}, "by_charge": {"+2": {"nearest_atoms_Å": {"N": [2.34, 2.34, 2.34, 2.37]}, "guest_off_its_site_Å": 0.02, "largest_move_of_a_host_atom_Å": 0.47, "the_cell's_moment_μB": 4, "moment_on_the_guest_μB": 0.23, "highest_filled_orbital": {"eV": -0.32, "percent_on_the_guest": 0}, "lowest_empty_orbital": {"eV": 2.85, "percent_on_the_guest": 7}}, "+1": {"nearest_atoms_Å": {"N": [2.33, 2.33, 2.33, 2.43]}, "guest_off_its_site_Å": 0.09, "largest_move_of_a_host_atom_Å": 0.48, "the_cell's_moment_μB": 3, "moment_on_the_guest_μB": 0.18, "highest_filled_orbital": {"eV": 0.42, "percent_on_the_guest": 4}, "lowest_empty_orbital": {"eV": 3.08, "percent_on_the_guest": 8}}, "0": {"nearest_atoms_Å": {"N": [2.31, 2.33, 2.38, 2.44]}, "guest_off_its_site_Å": 0.16, "largest_move_of_a_host_atom_Å": 0.56, "the_cell's_moment_μB": 2, "moment_on_the_guest_μB": 0.12, "highest_filled_orbital": {"eV": 0.59, "percent_on_the_guest": 5}, "lowest_empty_orbital": {"eV": 3.36, "percent_on_the_guest": 7}}, "-1": {"nearest_atoms_Å": {"N": [2.29, 2.38, 2.38, 2.44]}, "guest_off_its_site_Å": 0.19, "largest_move_of_a_host_atom_Å": 0.59, "the_cell's_moment_μB": 1, "moment_on_the_guest_μB": 0.06, "highest_filled_orbital": {"eV": 0.75, "percent_on_the_guest": 5}, "lowest_empty_orbital": {"eV": 3.69, "percent_on_the_guest": 7}}, "-2": {"nearest_atoms_Å": {"N": [2.37, 2.37, 2.37, 2.42]}, "guest_off_its_site_Å": 0.12, "largest_move_of_a_host_atom_Å": 0.64, "the_cell's_moment_μB": 0, "highest_filled_orbital": {"eV": 0.81, "percent_on_the_guest": 5}, "lowest_empty_orbital": {"eV": 7.06, "percent_on_the_guest": 1}}}}}, "structure": {"host": {"relaxed_in": "r²SCAN", "relaxed_by": "our DFT code", "cell": {"a": 10.019, "b": 6.231, "c": 7.364, "beta": 132.87}, "sites": [["Ga", "2a", 0, 0, 0], ["Al", "2a", 0.0854, 0, 0.6667], ["Al", "2a", 0.5012, 0, 0.0005], ["Al", "2a", 0.5827, 0, 0.666], ["Al", "4b", 0.2511, 0.2502, 0.5008], ["Al", "4b", 0.3348, 0.2494, 0.1681], ["N", "2a", 0.3109, 0, 0.0007], ["N", "2a", 0.3929, 0, 0.6667], ["N", "2a", 0.8052, 0, 1], ["N", "2a", 0.8928, 0, 0.6602], ["N", "4b", 0.0613, 0.2506, 0.5008], ["N", "4b", 0.1471, 0.2548, 0.1709]], "starting_structure": "an ordered model of a disordered alloy, made by putting other elements into a structure from the Materials Project or the Crystallography Open Database and relaxing it with the learned potential PET-OMat"}, "defect_in_r²SCAN": {"supercell_vectors_Å": [[-5.009, -6.231, -5.396], [5.009, -6.231, 5.396], [-5.01, -6.231, 5.398]], "the_16_nearest_atoms_from_the_guest_by_charge_Å": {"-1": [["N", 0.83, 0.0, 2.12], ["N", 0.82, 1.83, -1.25], ["N", 0.83, -1.83, -1.25], ["N", -2.42, 0.0, -0.17], ["Al", -2.55, 0.0, 1.67], ["Al", 0.08, 1.63, 2.63], ["Al", 0.08, -1.63, 2.63], ["Al", 0.12, 3.13, -0.22], ["Al", 0.12, -3.13, -0.22], ["Al", -2.51, -1.58, -1.09], ["Al", -2.51, 1.58, -1.09], ["Ga", 2.73, 0.0, 1.63], ["N", 3.23, 0.0, -0.22], ["Al", 2.62, 1.58, -1.11], ["Al", 2.62, -1.58, -1.1], ["Al", 0.11, -1.59, -2.88]], "-2": [["N", 0.84, 0.0, 2.21], ["N", 0.91, -1.89, -1.09], ["N", 0.92, 1.89, -1.09], ["N", -2.42, 0.0, 0.02], ["Al", -2.47, 1.59, -0.9], ["Al", -2.47, -1.58, -0.9], ["Al", -2.47, 0.0, 1.86], ["Al", 0.18, -3.14, -0.02], ["Al", 0.19, 3.14, -0.02], ["Al", 0.17, 1.62, -2.71], ["Al", 0.17, -1.61, -2.71], ["Al", 0.16, -1.56, 2.78], ["Al", 0.17, 1.56, 2.78], ["Ga", 2.67, 0.0, 1.83], ["Al", 2.69, -1.58, -0.91], ["Al", 2.69, 1.58, -0.91]]}}}, "notes": {"on all the methods": ["Charges from +2 to −2 were calculated, in a supercell of 64 atoms whose images lie 9.6 Å apart. There, at one mean-value k-point, away from Γ, VASP relaxed 117 defect structures with PBEsol, and then, with r²SCAN, the best at each charge that the defect held. A relaxation stops, often at its first step in the second functional, once it is predicted to gain under 4 meV more in the first or 8 meV in the second (16 after its first step), and that gain is counted. One that runs out of steps may have up to 50 meV left. The size correction (after Kumagai and Oba) uses a static permittivity of 8.0 to 9.3 by axis. Of the structures in PBEsol, 20 began from random distortions on the reported site, at charges of +2, +1, 0, −1 and −2. Where PBEsol left other forms near the best there, the lowest few were relaxed in r²SCAN too. That stage found no clearly lower state that is counted. Each of three sites of Al had its own search through the charges. The numbers here are for the site Al3, on which the defect costs least in PBEsol at a charge of −2. Of the five sites that Al has, only three were calculated.", "The levels on the other sites are only for information, and are from r²SCAN's energies in the first supercell, counted from HSE06's valence-band top. On Al5 it costs 0.04 eV more in mid-gap, and has (0/−1) not settled; (−1/−2) at 2.51 eV. On Al4 it costs 0.26 eV more in mid-gap, and has (0/−1) not settled; (−1/−2) at 2.55 eV. So a lower state on another site may have been missed.", "Only the nearest neighbours are listed, so longer bonds may be left out.", "An element's sites are numbered in the order in which the structure lists them.", "Every value leaves out spin–orbit coupling, which in r²SCAN hardly changes the host's gap.", "The host was relaxed with its symmetry kept. On a coarser k-mesh that both codes took, VASP's gap with the supercell's PAW files differs from our DFT code's in HSE06 by −0.008 eV (−0.2%), and in DD-RSH-CAM by −0.045 eV (−0.7%). The conduction-band bottom is set by our DFT code's gap, so depths below it from VASP's cells would change by as much against VASP's own.", "DD-RSH-CAM's share of exact exchange comes from the electronic permittivity in r²SCAN, and wasn't made self-consistent. Fitted to the screening in the random-phase approximation on r²SCAN's bands, its inverse range is 1.44 Å⁻¹.", "The search can still miss a lower structure. In 91 settled defects of a random sample, twelve further random starting structures at each charge that they held lowered the least energy at some Fermi level by over 0.1 eV in 11, in r²SCAN's first supercell. The median of those falls was 0.4 eV (17% of the gap), and the largest 1.9 eV. Counting unstable charges too, 27 of 424 states fell by over 0.1 eV. This record's values include no such further random structures.", "To scale any error here, 0.1 eV is 1.9% of this crystal's gap in HSE06. The tests and other runs of ours that the methods' notes cite mostly used earlier builds of the programs."], "on r²SCAN": ["Aligned by the mean electrostatic potential, HSE06's valence-band top lies 0.63 eV below r²SCAN's, and its conduction-band bottom 0.11 eV above r²SCAN's, whose gap is 4.48 eV with the supercell's settings. Unless it is said below, a deep level stays put while those edges move, so its depth changes by that edge's shift.", "With r²SCAN, VASP also relaxed the states that are stable or nearly so in a larger supercell, of 128 atoms whose images lie 11.8 Å apart, and corrected them likewise. That changed their energies by +0.13 eV at −1 with the hole trapped and +0.21 eV at −2. The results include those changes, while the structures and the relaxation that follows a capture are the first cell's. Any other charge takes the change of the nearest one that was repeated without a trapped carrier. Counting from the valence-band top, the first cell alone gave (0/−1) not settled; (−1/−2) at 2.54 eV. A still larger cell might move the formation energy by up to as much again, either way.", "The level (0/−1) isn't given: a further hole may well be held like the one before it, but this method can't show how deeply. At the level (−1/−2) the hole is localised on a single N (one with 2 Al, 1 Ga and 1 K neighbours). Its energy is taken from the orbital that it empties, in the distorted cell with that orbital filled, since r²SCAN would spread it out, and moves with the valence-band top from r²SCAN to HSE06. It isn't known whether the defect can turn positive.", "At a charge of −2, it has 4 N at 2.37 to 2.42 Å, where Al had 4 N at 1.89 Å. At a charge of −1 the defect has the localised hole. 64% of its orbital is on one N, with 15% on one K nearby. The N's 2 bonds to Al, of 1.79 Å, lengthen by 0.08 Å, its bond to Ga, of 1.87 Å, lengthens by 0.09 Å, and its bond to K, of 2.37 Å, shortens by 0.09 Å.", "These energies put the crystal 2 meV per atom above its competing phases of other formulas, which is within the functional's error, so it is taken as level with them, which narrows the chemical potentials' range or fixes them.", "At a charge of −1 the defect can capture an electron from the conduction-band bottom, which frees 2.62 eV. The atoms then move, by 1.8 amu^½ Å in mass-weighted distance, and give 0.73 eV to phonons, so the emission peaks at 1.89 eV. Of that relaxation, 0.23 eV is the correction for the cell's size, mostly for the ions' polarisation beyond it. The motion and its forces are only those within the cell. By the forces that set off that motion, the phonons' mean energy is 71 meV, and so the Huang–Rhys factor is 10. That makes the band 0.54 eV wide at half its height in the cold, and 0.57 eV at 300 K. The two states' parabolas cross 1.2 eV up, which is the classical barrier to capture without light. Any error in HSE06's gap passes into these energies. Stiff modes rule the phonons' mean energy, so the Huang–Rhys factor is a lower bound. In our tests of an earlier version of this method in GaN, emission peaks were 0.15 to 0.9 eV too low, or 4 to 26% of its gap.", "These further numbers aren't settled. States at a charge of +2, +1 and 0 aren't counted, since this method can't put a further, loosely held hole on the same footing as the trapped first one. If they are counted, then by r²SCAN's own states, at +2, +1, 0, −1 and −2, without the trapped one, (+2/+1) lies 0.68 eV above the valence-band top, (+1/0) lies 1.19 eV above the valence-band top and (0/−1) lies 1.86 eV above the valence-band top.", "These numbers aren't settled, and are only for information. With the Fermi level at the valence-band top, the formation energy came out at 8.72 eV or less at a charge of 0. A bound isn't a run's energy, but that of the next charge with a weakly bound carrier added.", "N₂ is taken as no richer than at 1000 K and 1 bar, and all else is at 0 K.", "The supercell's shape and volume were held, and the strain around this K reaches its images, so the formation energies may be too high or too low.", "HSE06 often makes so wide a gap too narrow, by a few tenths of an eV or, in the widest, by over 2 eV, so levels may lie further from one edge or both than is given, and one just inside the true gap may be missed. The edges' error also passes into the formation energies of charged states, and of those with a shallow or localised carrier.", "The chemical potentials rest on energies at 0 K in r²SCAN, by our DFT code, of the elements, the host and any competing phases, each relaxed within its symmetry and searched for lower magnetic states in small cells. Those phases were picked from lists of known and predicted crystals by earlier calculations and learned potentials' estimates, so one may have been missed. Unmeasured cells that seem to be only the host with a little of the guest weren't counted."], "on HSE06": ["Our DFT code then relaxed the perfect cell and seven of the defect's structures in HSE06, on the same lattice. The perfect cell's atoms moved by up to 0.01 Å, which gained 0.01 eV, and the defect's structures were given the same moves beforehand. The valence-band top and the gap of 5.23 eV are HSE06's by our DFT code for the crystal's own cell, whose atoms were relaxed likewise, but on a k-mesh and with its symmetry kept. That hardly changed the gap.", "At each structure's end our DFT code searched for a lower electronic state, with the net spin free. The atoms were held in that search, so it can miss a state that is lower only once they have moved. For the states that count it found none more than 0.03 eV lower.", "At a charge of 0 the defect was also relaxed from this hybrid's state at a charge of −1, with a further hole put on another N nearby, which gave the state that counts, whose gain on relaxing is from there. It takes the larger supercell's change at −1, whatever is said of its own charge.", "With r²SCAN, VASP also relaxed the states that are stable or nearly so in a larger supercell, of 128 atoms whose images lie 11.8 Å apart, and corrected them likewise. That changed their energies by +0.13 eV at −1 and +0.21 eV at −2. HSE06 wasn't run in that cell, and its energies at those charges are given the same changes. Any other charge takes the change of the nearest one that was repeated without a trapped carrier. Where its own hole is spread and not trapped, that state takes the change of the one without it.", "Counting from the valence-band top, the study from r²SCAN's energies, in the same gap, has (0/−1) not settled; (−1/−2) at 2.61 eV. That study's energy at a charge of −1 isn't plain r²SCAN's, whose self-interaction tends to spread a carrier. The trapped hole's energy is taken from its orbital, as calculated in the same structure without that carrier.", "At a charge of −2, it has 4 N at 2.36 to 2.42 Å, where Al had 4 N at 1.90 Å. At a charge of −1, with one unpaired electron and 70% of the atoms' spin on one N, it has 4 N at 2.30 to 2.43 Å, where Al had 4 N at 1.90 Å. At a charge of 0, with two unpaired electrons and 70% of the atoms' spin on two N, it has 4 N at 2.32 to 2.44 Å, where Al had 4 N at 1.90 Å. At a charge of +1, with three unpaired electrons and 70% of the atoms' spin on three N, it has 4 N at 2.34 to 2.43 Å, where Al had 4 N at 1.90 Å. At a charge of +2, with four unpaired electrons and 69% of the atoms' spin on four N, it has 4 N at 2.34 to 2.37 Å, where Al had 4 N at 1.90 Å.", "The defect's own relaxation in HSE06 gained 0.01 eV at +2, 0.26 eV at +1, 0.60 eV at 0, 0.01 eV at −1 and 0.01 eV at −2. With self-interaction taken out, the study in r²SCAN traps a hole 2.61 eV from the valence-band top, at a charge of −1. Methods can differ by half an eV or more on such a carrier, even on one structure.", "Of that relaxation, 0.23 eV is the correction for the cell's size, mostly for the ions' polarisation beyond it. The motion and its forces are only those within the cell. By the forces that set off that motion, the phonons' mean energy is 71 meV, and so the Huang–Rhys factor is 12. That makes the band 0.59 eV wide at half its height in the cold, and 0.63 eV at 300 K. The two states' parabolas cross 1.3 eV up, which is the classical barrier to capture without light. Any error in HSE06's gap passes into these energies. Stiff modes rule the phonons' mean energy, so the Huang–Rhys factor is a lower bound. This hybrid's light, as it's calculated here, wasn't checked against measurement.", "HSE06 often makes so wide a gap too narrow, by a few tenths of an eV or, in the widest, by over 2 eV, so levels may lie further from one edge or both than is given, and one just inside the true gap may be missed.", "The search can miss holes that are trapped on separate anions, and the hybrid was given a further start for them only where its notes say so, on one choice of atoms. So a state with several holes may lie lower than any here, by some tenths of an eV or more, which would move or add levels on the valence band's side.", "A further hole began with its spin parallel to the others. "], "on DD-RSH-CAM": ["Our DFT code then relaxed the perfect cell and seven of the defect's structures in DD-RSH-CAM, on the same lattice. The perfect cell's atoms moved by up to 0.01 Å, which gained 0.00 eV, and the defect's structures were given the same moves beforehand. The valence-band top and the gap of 5.99 eV are DD-RSH-CAM's by our DFT code for the crystal's own cell, whose atoms were relaxed likewise, but on a k-mesh and with its symmetry kept. That hardly changed the gap. DD-RSH-CAM's share of exact exchange falls from 100% at short range to 23% at long range, which is the inverse of the crystal's electronic permittivity, and is half way between at 0.3 Å.", "At each structure's end our DFT code searched for a lower electronic state, with the net spin free. The atoms were held in that search, so it can miss a state that is lower only once they have moved. For the states that count it found none more than 0.03 eV lower.", "At a charge of 0 the defect was also relaxed from this hybrid's state at a charge of −1, with a further hole put on another N nearby, which gave the state that counts, whose gain on relaxing is from there. It takes the larger supercell's change at −1, whatever is said of its own charge.", "With r²SCAN, VASP also relaxed the states that are stable or nearly so in a larger supercell, of 128 atoms whose images lie 11.8 Å apart, and corrected them likewise. That changed their energies by +0.13 eV at −1 and +0.21 eV at −2. DD-RSH-CAM wasn't run in that cell, and its energies at those charges are given the same changes. Any other charge takes the change of the nearest one that was repeated without a trapped carrier. Where its own hole is spread and not trapped, that state takes the change of the one without it.", "As the Fermi level rises through the gap, the defect's charge goes from +2 to +1, then 0, then −1, then −2. (+2/+1) lies 1.09 eV above the valence-band top and 4.89 eV below the conduction-band bottom. (+1/0) lies 1.66 eV above the valence-band top and 4.33 eV below the conduction-band bottom. (0/−1) lies 2.25 eV above the valence-band top and 3.73 eV below the conduction-band bottom. (−1/−2) lies 2.87 eV above the valence-band top and 3.12 eV below the conduction-band bottom.", "Counting from the valence-band top, the study from r²SCAN's energies, in HSE06's gap of 5.2 eV, has (0/−1) not settled; (−1/−2) at 2.61 eV. That puts (−1/−2) 2.62 eV below HSE06's conduction-band bottom. That study's energy at a charge of −1 isn't plain r²SCAN's, whose self-interaction tends to spread a carrier. The trapped hole's energy is taken from its orbital, as calculated in the same structure without that carrier.", "At a charge of −2, it has 4 N at 2.37 to 2.42 Å, where Al had 4 N at 1.90 Å. At a charge of −1, with one unpaired electron and 73% of the atoms' spin on one N, it has 4 N at 2.29 to 2.44 Å, where Al had 4 N at 1.90 Å. At a charge of 0, with two unpaired electrons and 73% of the atoms' spin on two N, it has 4 N at 2.31 to 2.44 Å, where Al had 4 N at 1.90 Å. At a charge of +1, with three unpaired electrons and 73% of the atoms' spin on three N, it has 4 N at 2.33 to 2.43 Å, where Al had 4 N at 1.90 Å. At a charge of +2, with four unpaired electrons and 72% of the atoms' spin on four N, it has 4 N at 2.34 to 2.37 Å, where Al had 4 N at 1.90 Å.", "The defect's own relaxation in DD-RSH-CAM gained 0.02 eV at +2, 0.40 eV at +1, 0.58 eV at 0, 0.02 eV at −1 and 0.01 eV at −2. With self-interaction taken out, the study in r²SCAN traps a hole 2.61 eV from the valence-band top, at a charge of −1. Methods can differ by half an eV or more on such a carrier, even on one structure.", "At a charge of −1 the defect can capture an electron from the conduction-band bottom, which frees 3.12 eV. The atoms then move, by 1.9 amu^½ Å in mass-weighted distance, and give 0.87 eV to phonons, so the emission peaks at 2.25 eV. Of that relaxation, 0.22 eV is the correction for the cell's size, mostly for the ions' polarisation beyond it. The motion and its forces are only those within the cell. By the forces that set off that motion, the phonons' mean energy is 71 meV, and so the Huang–Rhys factor is 12. That makes the band 0.58 eV wide at half its height in the cold, and 0.62 eV at 300 K. The two states' parabolas cross 1.5 eV up, which is the classical barrier to capture without light. Any error in DD-RSH-CAM's gap passes into these energies. Stiff modes rule the phonons' mean energy, so the Huang–Rhys factor is a lower bound. This hybrid's light, as it's calculated here, wasn't checked against measurement.", "The search can miss holes that are trapped on separate anions, and the hybrid was given a further start for them only where its notes say so, on one choice of atoms. So a state with several holes may lie lower than any here, by some tenths of an eV or more, which would move or add levels on the valence band's side.", "A further hole began with its spin parallel to the others. "]}, "run_times": ["HSE06 single point, with a search for lower states, in our DFT code, 2 runs (64 atoms): 65 to 99 s each on 8 vCPUs (AMD EPYC, Intel Xeon).", "HSE06 relaxation, with a search for lower states, in our DFT code, 8 runs (64 atoms): 53 to 1,647 s each on 8 vCPUs (AMD EPYC, Intel Xeon).", "HSE06 band edges of the host in our DFT code (16 atoms): 16 s on 16 vCPUs (AMD EPYC).", "HSE06 relaxation of the host's own cell in our DFT code (16 atoms): 155 s on 8 vCPUs (Intel Xeon).", "HSE06 band edges of the host in our DFT code (16 atoms): 84 s on 8 vCPUs (Intel Xeon).", "DD-RSH-CAM single point, with a search for lower states, in our DFT code, 2 runs (64 atoms): 73 to 124 s each on 8 vCPUs (AMD EPYC).", "DD-RSH-CAM relaxation, with a search for lower states, in our DFT code, 8 runs (64 atoms): 70 to 1,908 s each on 8 vCPUs (AMD EPYC, Intel Xeon).", "DD-RSH-CAM band edges of the host in our DFT code (16 atoms): 28 s on 16 vCPUs (AMD EPYC).", "DD-RSH-CAM relaxation of the host's own cell in our DFT code (16 atoms): 94 s on 8 vCPUs (AMD EPYC).", "DD-RSH-CAM band edges of the host in our DFT code (16 atoms): 79 s on 8 vCPUs (AMD EPYC).", "HSE06 single point of a reference in our DFT code, 2 runs (1 atoms): 12 to 30 s each on 8 vCPUs (AMD EPYC).", "r²SCAN single point, with a search for lower states, in our DFT code, 3 runs (64 atoms): 20 to 65 s each on 8 vCPUs (AMD EPYC, Intel Xeon).", "r²SCAN single point of a reference in our DFT code, 2 runs (1 atoms): 3 to 5 s each on 8 vCPUs (AMD EPYC)."]}